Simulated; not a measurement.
{"formula": "K6CuSi2O8", "space_group": "P-1", "property": "electric field gradients and quadrupole couplings", "method": {"name": "r²SCAN+U (U = 3 eV on Cu)", "program": "dft", "known_error": "In our tests on 74 crystals, none a known magnet or with a U, 83 quadrupole couplings lay typically 10% from the measured ones, but small ones can be far off, and in four salts with nearly degenerate d orbitals Fe's Mössbauer splittings were mostly 1.6 to 3 times too large."}, "notes": ["The gradients are for atoms at rest. Vzz is the tensor's principal value of largest size. A coupling is the size of eQVzz/h, for the isotope's tabulated quadrupole moment Q (Stone, IAEA, INDC(NDS)-0833, 2021). A site's number counts its element's sites in the structure's order.", "The gradients are those of the magnetic state, whose order, uneven filling of the orbitals or slight distortion can give a site a gradient or an asymmetry that the structure's symmetry forbids. Where it makes a site's atoms differ, the largest is given. An NQR line leaves out the hyperfine field of that order, which would split it.", "The remaining notes are on the crystal's structure and ground state.", "In our tests on ten oxides and oxychlorides of divalent Cu, the gap in r²SCAN with a U missed measured ones by 0.4 eV on average, and was from 1.0 too narrow to 0.4 too wide.", "r²SCAN+U can choose the wrong magnetic order, or give one to a crystal that really has none."], "caution": "Some of these results are doubtful; see the notes after them.", "values": {"sites": {"K1": {"Vzz_1e21_V_per_m2": -1.58, "asymmetry": 0.52, "isotope": "39K", "quadrupole_coupling_size_MHz": 2.3, "highest_NQR_line_MHz": 1.2}, "K2": {"Vzz_1e21_V_per_m2": 3.09, "asymmetry": 0.42, "isotope": "39K", "quadrupole_coupling_size_MHz": 4.51, "highest_NQR_line_MHz": 2.32}, "K3": {"Vzz_1e21_V_per_m2": 4.74, "asymmetry": 0.2, "isotope": "39K", "quadrupole_coupling_size_MHz": 6.91, "highest_NQR_line_MHz": 3.48}, "Cu": {"Vzz_1e21_V_per_m2": -3.23, "asymmetry": 0.69, "Vzz_axis": "at 89° to its shortest bond (to O)", "isotope": "63Cu", "quadrupole_coupling_size_MHz": 17.2, "highest_NQR_line_MHz": 9.26}, "Si": {"Vzz_1e21_V_per_m2": 2.76, "asymmetry": 0.4}, "O1": {"Vzz_1e21_V_per_m2": -4.68, "asymmetry": 0.94, "isotope": "17O", "quadrupole_coupling_size_MHz": 2.9, "highest_NQR_line_MHz": 0.774}, "O2": {"Vzz_1e21_V_per_m2": 3.55, "asymmetry": 0.38, "isotope": "17O", "quadrupole_coupling_size_MHz": 2.19, "highest_NQR_line_MHz": 0.641}, "O3": {"Vzz_1e21_V_per_m2": 4.43, "asymmetry": 0.96, "isotope": "17O", "quadrupole_coupling_size_MHz": 2.74, "highest_NQR_line_MHz": 0.73}, "O4": {"Vzz_1e21_V_per_m2": 3.81, "asymmetry": 0.33, "isotope": "17O", "quadrupole_coupling_size_MHz": 2.36, "highest_NQR_line_MHz": 0.693}}}, "structure": {"cell": {"a": 6.169, "b": 6.67, "c": 7.504, "alpha": 83.25, "beta": 87.46, "gamma": 69.92}, "sites": [["K", "2i", 0.1994, 0.1953, 0.5254], ["K", "2i", 0.2738, 0.3139, 0.0602], ["K", "2i", 0.3465, 0.6704, 0.3346], ["Cu", "1a", 0, 0, 0], ["Si", "2i", 0.2186, 0.7396, 0.7686], ["O", "2i", 0.0191, 0.0426, 0.2528], ["O", "2i", 0.1677, 0.5313, 0.7149], ["O", "2i", 0.2547, 0.7288, 0.9893], ["O", "2i", 0.4362, 0.7753, 0.6577]], "relaxed_in": "r²SCAN+U (U = 3 eV on Cu)", "starting_structure": "a calculated one from the Materials Project"}, "ground_state": {"method": "r²SCAN+U", "program": "dft", "energy_above_hull_meV_per_atom": 0, "magnetic_order": "antiferromagnetic"}, "notes_on_the_results": {"notes": ["By Löwdin's projections, Cu's d orbitals hold 9.35 electrons, and dxy + dx²−y² − (dxz + dyz)/2 − dz² is −0.53, with z along the axis of Vzz. These counts move charge from anions to cations, so they compare only between sites with like neighbours, and to about 0.03 electron. A positive imbalance makes Vzz more positive, but uneven p orbitals, which aren't counted, often outweigh it.", "Where the asymmetry is near 1, Vzz's sign and axis say little.", "The remaining notes are on the crystal's structure and ground state.", "The electrons with a U may settle in several states, and this is the lowest that a search found in this cell."]}, "run_times": {"this_property": ["r²SCAN+U single point with electric field gradients (34 atoms, 72 k-points, spin-polarised): 82 s on 16 vCPUs (AMD EPYC).", "r²SCAN+U single point (34 atoms, 72 k-points, spin-polarised): 1.8 min on 16 vCPUs (AMD EPYC).", "Together these used 51 vCPU-minutes."]}}